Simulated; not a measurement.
{"material": "amorphous SiO₂/largely crystalline HfO₂ with an oxide layer of 75% B and 25% Zr", "family": "dipole layers between amorphous silica and largely crystalline hafnia", "design": {"dopant": "B", "codopant": "Zr", "share": 25}, "added_cations_1e14_per_cm2": {"B": 5.44, "Zr": 1.81}, "method": "Learned potentials made this structure. NEP89 quenched the two films, and PET-MAD relaxed them, and then, with every mass set to 25 u, melted the middle of the stack at 5000 K, held it at 3200 K for 4.5 ps, cooled it to 1400 K in 9 ps and then to 100 K, and relaxed it. r²SCAN at 500 eV (PAW, Γ point, dipole correction) then relaxed it for up to 12 steps, towards 0.12 eV/Å. Atoms tagged 0 stayed where the potentials put them, and those tagged 2 moved as one body. The undoped stacks' and crystalline oxides' values were calculated beforehand in the DFT code, with the same PAW files. A threshold shift is the vacuum step of a blank, which is the same stack with a layer of HfO₂, less this stack's.", "check_against_measurements": "This method missed its check: for six elements, differences between mean shifts were 0.32 V off, where 0.25 was allowed and predicting no change gives 0.44. That supports a large change's direction, and not its size. The other quantities are unchecked. No measured shift was compared for B. No measured shift was compared for Zr.", "limits": "There is no silicon channel, gate metal or fixed charge, and the layer was put at the interface by hand. The potentials have no explicit long-range electrostatics. PET-MAD's energies favour large dipoles more than r²SCAN's do, so it probably exaggerates differences between layers. The slab's free faces can set its gap. The melt's height is fixed by an assumed volume for each oxide, which the added thickness mostly repeats.", "note": "This is one small glass. Its step scatters from glass to glass by 0.6 to 1.2 V, depending on the layer, so only the mean of many is a prediction. A state's shares are as the DFT code divides it among the atoms, and another division would give other shares.", "zero_of_the_shifts": "The blank only adds HfO₂ to HfO₂, which should shift nothing, yet its vacuum step lies 0.26 ± 0.05 V from that of the stack with no layer, for an unknown cause. So the zero of these shifts is unsure by about that much, and those from the blank were mostly more negative than the measured ones. This layer's mean shift is negative from the blank and positive from the stack with no layer, so the calculation doesn't show which way it moves a threshold.", "threshold_shift_of_all_cells_V": {"mean": -0.006, "standard_error": 0.083, "cells": 126, "mean_from_the_stack_with_no_layer": 0.252}, "r2SCAN": {"vacuum_step_hafnia_less_silica_eV": -0.102, "slab_gap_eV": 4.047, "highest_filled_state_shares": {"O": 0.94, "Si": 0.0, "Hf": 0.06, "Zr": 0.0, "B": 0.0}, "lowest_empty_state_shares": {"O": 0.51, "Si": 0.11, "Hf": 0.07, "Zr": 0.29, "B": 0.01}, "threshold_shift_V": -1.128, "largest_force_left_eV_per_angstrom": 0.253, "dopants": {"B": {"effective_coordination_number": 2.91, "oxygen_bond_angstrom": 1.371, "share_of_its_oxygens_on_Si": 0.11, "share_of_its_oxygens_on_Hf": 0.72}, "Zr": {"effective_coordination_number": 4.44, "oxygen_bond_angstrom": 2.013, "share_of_its_oxygens_on_Si": 0.0, "share_of_its_oxygens_on_Hf": 0.5}}, "Si_O_Si_bridges": 47, "oxygens_on_one_Si": 2, "O_O_bonds": 0}, "structure_from_the_learned_potentials": {"cell_angstrom": [10.5, 10.5, 29.0], "elements": "O Si O O Si Si O O O O O Si O Si O Si O O Si O O O O Si Si O Si O Si O Si O O O Si Si O O Si O O O Si O Si O Si Si Si O O O Si Si O O O Si O O O O O O O Si O O O O O O O O O Hf Hf O O O O O O O O Hf O O O O O O O Hf O O O O O O Hf Hf O O O O Hf O Hf Hf O O O Hf Hf O O O O Hf O O O Hf O Hf O O O Hf Hf Hf O Hf O Hf O Hf Hf Hf Hf O O Hf Zr O O O B O O B B O O B O O O O B B O O Zr", "tags": "100000110010011000101101101111001010101110010001001100001110001000001010212211122222122112221212211112211111122111121221112122222222221111221111111111111111111111111", "positions_angstrom": [[8.497, 9.392, 9.748], [5.124, 1.172, 6.335], [5.323, 3.706, 8.673], [8.865, 1.651, 6.038], [7.66, 2.62, 6.556], [10.136, 1.412, 7.008], [7.668, 1.419, 12.57], [3.748, 0.583, 10.434], [8.237, 4.099, 6.304], [4.528, 6.225, 8.679], [0.192, 7.992, 12.763], [8.641, 9.618, 8.164], [7.549, 8.554, 5.313], [3.63, 1.246, 11.924], [3.542, 2.846, 12.031], [0.167, 6.698, 8.699], [8.772, 8.165, 7.462], [3.753, 8.69, 9.14], [2.907, 10.017, 9.521], [9.89, 0.076, 7.886], [10.376, 4.099, 10.232], [5.029, 0.902, 12.664], [0.75, 8.021, 7.902], [9.824, 7.211, 11.708], [1.07, 0.442, 11.37], [2.434, 0.303, 8.198], [7.362, 8.662, 10.655], [8.247, 7.703, 11.684], [3.06, 4.32, 11.64], [3.225, 4.474, 10.055], [5.025, 7.752, 8.723], [9.002, 6.321, 5.494], [6.181, 1.757, 10.4], [10.246, 2.674, 8.036], [9.126, 1.69, 11.969], [6.013, 2.256, 8.87], [10.134, 0.408, 12.13], [3.163, 4.462, 7.275], [10.289, 2.591, 9.649], [1.542, 4.582, 12.173], [6.63, 9.796, 11.502], [3.552, 1.296, 5.954], [1.809, 5.321, 6.973], [2.223, 0.679, 12.503], [9.44, 5.14, 6.522], [1.423, 5.681, 8.526], [2.34, 0.419, 6.589], [10.495, 4.31, 11.834], [8.935, 7.883, 5.854], [7.305, 10.165, 7.44], [1.564, 9.705, 10.432], [9.817, 3.042, 12.595], [4.047, 4.688, 8.667], [1.264, 8.144, 6.353], [5.156, 1.198, 7.972], [0.493, 4.634, 6.253], [6.301, 7.952, 9.697], [6.376, 0.864, 11.754], [8.979, 1.933, 10.359], [9.471, 5.82, 8.0], [0.996, 1.225, 6.183], [10.416, 8.448, 5.45], [9.579, 5.63, 12.2], [2.024, 6.709, 6.107], [6.22, 2.295, 5.844], [6.49, 9.203, 6.392], [7.465, 2.416, 8.161], [5.609, 8.139, 7.247], [10.386, 7.134, 10.215], [2.268, 9.375, 6.066], [1.016, 1.748, 10.339], [5.518, 10.246, 5.657], [4.357, 5.003, 23.637], [9.914, 3.978, 17.813], [6.841, 10.252, 21.87], [8.316, 3.252, 23.256], [9.318, 6.68, 19.551], [5.491, 8.549, 20.038], [0.056, 9.888, 17.883], [1.591, 3.249, 21.871], [4.359, 8.501, 23.634], [6.838, 3.253, 21.874], [9.563, 3.261, 21.669], [4.359, 1.502, 23.634], [2.81, 5.242, 19.497], [5.726, 5.003, 22.164], [4.316, 10.254, 21.677], [3.1, 1.33, 19.89], [7.961, 6.482, 17.868], [1.591, 6.749, 21.873], [1.917, 1.497, 23.684], [9.611, 1.504, 23.623], [7.794, 8.745, 16.573], [0.478, 4.999, 22.156], [4.918, 3.337, 18.058], [7.171, 8.503, 23.685], [1.916, 4.997, 23.686], [10.25, 1.536, 19.967], [4.386, 9.345, 15.603], [7.404, 2.78, 18.917], [9.333, 3.332, 19.545], [0.481, 8.498, 22.153], [4.312, 6.754, 21.678], [6.011, 4.5, 16.414], [0.041, 6.949, 17.879], [5.819, 6.631, 14.238], [4.987, 4.74, 14.576], [7.679, 0.41, 18.89], [9.121, 7.375, 16.249], [0.481, 1.498, 22.153], [7.172, 1.501, 23.684], [4.379, 7.701, 12.23], [8.248, 8.431, 19.576], [9.492, 10.191, 19.492], [3.563, 3.222, 19.563], [1.917, 8.5, 23.684], [2.98, 9.905, 17.544], [6.84, 6.752, 21.874], [1.594, 10.25, 21.868], [1.188, 4.824, 18.087], [2.165, 8.224, 14.012], [2.069, 3.14, 18.314], [9.61, 5.004, 23.63], [6.751, 8.39, 18.225], [9.611, 8.5, 23.625], [8.317, 6.75, 23.257], [4.311, 3.257, 21.679], [9.564, 6.753, 21.668], [7.169, 5.002, 23.687], [3.062, 3.248, 23.263], [8.317, 10.25, 23.254], [5.728, 1.501, 22.162], [9.567, 10.253, 21.668], [3.063, 10.248, 23.26], [0.28, 8.454, 20.021], [6.608, 4.917, 18.483], [2.92, 8.502, 19.684], [4.074, 6.783, 19.574], [3.063, 6.748, 23.263], [5.729, 8.502, 22.162], [4.119, 10.218, 19.537], [8.105, 5.033, 19.871], [0.182, 5.033, 20.024], [1.445, 8.553, 18.232], [4.078, 7.945, 14.25], [6.08, 6.107, 11.58], [5.493, 6.73, 18.136], [1.675, 5.289, 16.19], [4.886, 6.47, 12.03], [4.182, 3.253, 15.695], [5.369, 5.029, 20.052], [4.174, 9.704, 16.888], [6.916, 1.497, 19.21], [0.116, 8.184, 15.173], [4.015, 5.323, 12.529], [0.819, 8.133, 14.034], [3.64, 6.252, 15.342], [8.533, 6.296, 14.755], [5.264, 9.851, 17.76], [2.715, 7.04, 17.423], [4.982, 3.582, 16.725], [2.633, 6.21, 16.308], [6.583, 4.166, 13.604], [5.73, 1.342, 19.913], [7.406, 5.869, 13.2]]}, "structure_after_r2SCAN": {"cell_angstrom": [10.5, 10.5, 29.0], "elements": "O Si O O Si Si O O O O O Si O Si O Si O O Si O O O O Si Si O Si O Si O Si O O O Si Si O O Si O O O Si O Si O Si Si Si O O O Si Si O O O Si O O O O O O O Si O O O O O O O O O Hf Hf O O O O O O O O Hf O O O O O O O Hf O O O O O O Hf Hf O O O O Hf O Hf Hf O O O Hf Hf O O O O Hf O O O Hf O Hf O O O Hf Hf Hf O Hf O Hf O Hf Hf Hf Hf O O Hf Zr O O O B O O B B O O B O O O O B B O O Zr", "tags": "100000110010011000101101101111001010101110010001001100001110001000001010212211122222122112221212211112211111122111121221112122222222221111221111111111111111111111111", "positions_angstrom": [[8.483, 9.403, 9.745], [5.124, 1.172, 6.335], [5.323, 3.706, 8.673], [8.865, 1.651, 6.038], [7.66, 2.62, 6.556], [10.136, 1.412, 7.008], [7.672, 1.339, 12.563], [3.737, 0.596, 10.442], [8.237, 4.099, 6.304], [4.528, 6.225, 8.679], [-0.134, 7.924, 12.889], [8.641, 9.618, 8.164], [7.549, 8.554, 5.313], [3.618, 1.236, 11.95], [3.519, 2.855, 12.085], [0.167, 6.698, 8.699], [8.772, 8.165, 7.462], [3.753, 8.69, 9.14], [2.91, 10.018, 9.527], [9.89, 0.076, 7.886], [10.32, 4.063, 10.197], [5.028, 0.934, 12.667], [0.75, 8.021, 7.902], [9.694, 7.149, 11.694], [1.071, 0.42, 11.366], [2.434, 0.303, 8.198], [7.328, 8.674, 10.631], [8.133, 7.635, 11.602], [2.96, 4.274, 11.565], [3.163, 4.372, 9.987], [5.025, 7.752, 8.723], [9.002, 6.321, 5.494], [6.173, 1.769, 10.399], [10.246, 2.674, 8.036], [9.116, 1.621, 11.956], [6.013, 2.256, 8.87], [10.134, 0.353, 12.104], [3.163, 4.462, 7.275], [10.276, 2.549, 9.647], [1.465, 4.532, 12.118], [6.563, 9.796, 11.454], [3.552, 1.296, 5.954], [1.809, 5.321, 6.973], [2.212, 0.662, 12.505], [9.44, 5.14, 6.522], [1.423, 5.681, 8.526], [2.34, 0.419, 6.589], [10.417, 4.262, 11.799], [8.935, 7.883, 5.854], [7.305, 10.165, 7.44], [1.572, 9.686, 10.427], [9.782, 2.987, 12.569], [4.047, 4.688, 8.667], [1.264, 8.144, 6.353], [5.156, 1.198, 7.972], [0.493, 4.634, 6.253], [6.292, 7.941, 9.676], [6.36, 0.862, 11.75], [8.976, 1.862, 10.339], [9.471, 5.82, 8.0], [0.996, 1.225, 6.183], [10.416, 8.448, 5.45], [9.471, 5.553, 12.115], [2.024, 6.709, 6.107], [6.22, 2.295, 5.844], [6.49, 9.203, 6.392], [7.465, 2.416, 8.161], [5.609, 8.139, 7.247], [10.364, 7.122, 10.224], [2.268, 9.375, 6.066], [1.021, 1.734, 10.34], [5.518, 10.246, 5.657], [3.78, 4.292, 23.338], [9.5, 3.116, 17.494], [6.264, 9.541, 21.57], [7.739, 2.542, 22.957], [8.849, 5.988, 19.258], [4.899, 7.858, 19.756], [-0.771, 8.883, 17.482], [1.015, 2.538, 21.571], [3.782, 7.79, 23.334], [6.262, 2.542, 21.574], [8.987, 2.55, 21.37], [3.783, 0.791, 23.334], [2.312, 4.514, 19.185], [5.15, 4.292, 21.864], [3.74, 9.543, 21.377], [2.542, 0.69, 19.61], [7.545, 5.973, 17.568], [1.015, 6.038, 21.573], [1.34, 0.786, 23.384], [9.034, 0.793, 23.323], [7.192, 8.275, 16.37], [-0.099, 4.289, 21.856], [4.534, 2.731, 17.657], [6.594, 7.792, 23.385], [1.339, 4.286, 23.386], [9.69, 0.779, 19.626], [3.829, 8.936, 15.338], [6.931, 1.999, 18.642], [8.822, 2.602, 19.229], [-0.096, 7.787, 21.854], [3.736, 6.044, 21.379], [5.769, 3.876, 16.098], [-0.347, 6.172, 17.627], [5.636, 6.188, 14.141], [4.831, 4.229, 14.271], [7.033, -0.394, 18.664], [8.754, 7.144, 16.197], [-0.095, 0.788, 21.853], [6.595, 0.79, 23.384], [4.406, 7.623, 12.177], [7.694, 7.72, 19.404], [8.902, 9.445, 19.223], [3.181, 2.533, 19.206], [1.34, 7.789, 23.385], [2.342, 9.308, 17.248], [6.264, 6.041, 21.575], [1.017, 9.539, 21.568], [0.73, 4.045, 17.762], [1.928, 7.394, 13.814], [1.748, 2.429, 17.888], [9.033, 4.294, 23.33], [6.219, 7.808, 18.025], [9.035, 7.79, 23.325], [7.74, 6.04, 22.958], [3.735, 2.547, 21.379], [8.987, 6.042, 21.369], [6.593, 4.291, 23.388], [2.485, 2.537, 22.963], [7.741, 9.54, 22.955], [5.152, 0.791, 21.863], [8.99, 9.542, 21.369], [2.487, 9.537, 22.961], [-0.253, 7.797, 19.703], [6.121, 4.327, 18.168], [2.333, 7.806, 19.386], [3.529, 6.103, 19.258], [2.487, 6.037, 22.963], [5.153, 7.792, 21.862], [3.483, 9.542, 19.301], [7.613, 4.344, 19.497], [-0.337, 4.295, 19.699], [0.937, 7.84, 17.858], [3.843, 7.401, 14.142], [6.002, 5.956, 11.413], [5.034, 6.075, 17.873], [1.426, 4.636, 15.956], [4.847, 6.384, 11.893], [4.02, 2.628, 15.223], [4.84, 4.31, 19.726], [3.572, 9.162, 16.647], [6.352, 0.774, 18.934], [0.097, 7.713, 15.306], [3.902, 5.313, 12.388], [0.628, 7.668, 14.074], [3.454, 5.614, 15.201], [8.385, 6.184, 14.545], [4.63, 9.204, 17.544], [2.386, 6.436, 17.181], [4.709, 2.943, 16.331], [2.38, 5.551, 16.096], [6.496, 3.854, 13.301], [5.129, 0.716, 19.598], [7.254, 5.624, 13.068]]}, "run_times": ["melt and quench of 2 cells with the learned potential PET-MAD, 64 runs (165 atoms): 2,003 to 8,393 s each on 4 vCPUs (AMD EPYC, Intel Xeon).", "r²SCAN relaxation, 128 runs (165 atoms): 113 to 844 s each on 16 vCPUs (AMD EPYC, Intel Xeon).", "HSE06 single point, 4 runs (165 atoms): 447 to 680 s each on 16 vCPUs (AMD EPYC, Intel Xeon)."]}